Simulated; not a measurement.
{"formula": "LiMnCrTi3(PO4)6", "space_group": "R3", "property": "magnetic ground state among collinear orders", "method": {"name": "r²SCAN+U (U = 1.7 eV on Mn, 1 eV on Cr and 1.4 eV on Ti)", "program": "dft", "known_error": "On oxides and halides with a U in our tests, it told rightly whether a magnet has a net moment or is an antiferromagnet in 158 of 184, missed measured ordered moments by 0.3 μB on average, and gave an order to 10 of 11 that really have none. Its competing phases and elements may have used any of our builds. Put on one zero, their energies agreed within 0.13 meV per atom in nine of ten, but about one magnetic run in fifty ended in another state."}, "notes": ["The moments are spins alone, and a site's is that within a sphere whose radius is about 0.4 of its atom's shortest bond.", "In our tests on oxides, the gap in r²SCAN with a U missed measured ones by 0.5 eV on average, and was about as often too wide as too narrow."], "caution": "Some of these results are doubtful; see the notes after them.", "values": {"magnetic_order": "ferrimagnetic", "kind_of_order_is_decided_in_this_method": false, "net_moment_μB_per_formula_unit": 2.0, "magnetisation_T": 0.053, "site_moments_μB": {"Mn": 4.33, "Cr": -2.38}, "list_of_orders": [{"order": "spins opposed in all of the Cr–Mn pairs at 2.97 Å and none at 6.35 Å", "energy_meV_per_magnetic_atom": -8.3}, {"order": "spins opposed in all of the Cr–Mn pairs at 2.97 Å and 1/3 at 6.35 Å", "energy_meV_per_magnetic_atom": -8.2}, {"order": "spins opposed in all of the Cr–Mn pairs at 2.97 Å and 2/3 at 6.35 Å", "energy_meV_per_magnetic_atom": -8.0}, {"order": "the ground state's order (spins opposed in all of the Cr–Mn pairs at 2.97 Å and all at 6.35 Å)", "energy_meV_per_magnetic_atom": -7.8}, {"order": "parallel spins", "energy_meV_per_magnetic_atom": 0}]}, "structure": {"cell": {"a": 8.54, "c": 20.895}, "sites": [["Li", "3a", 0, 0, 0.0006], ["Mn", "3a", 0, 0, 0.4987], ["Cr", "3a", 0, 0, 0.3575], ["Ti", "3a", 0, 0, 0.1412], ["Ti", "3a", 0, 0, 0.6443], ["Ti", "3a", 0, 0, 0.8592], ["P", "9b", 0.0002, 0.7076, 0.7502], ["P", "9b", 0.0436, 0.3774, 0.9168], ["O", "9b", -0.001, 0.8105, 0.69], ["O", "9b", 0.0032, 0.1895, 0.1894], ["O", "9b", 0.0155, 0.1851, 0.918], ["O", "9b", 0.0238, 0.8367, 0.4217], ["O", "9b", 0.1422, 0.4711, 0.977], ["O", "9b", 0.1439, 0.6645, 0.4762], ["O", "9b", 0.1687, 0.6888, 0.7456], ["O", "9b", 0.1726, 0.4797, 0.2452]], "relaxed_in": "r²SCAN+U (U = 1.7 eV on Mn, 1 eV on Cr and 1.4 eV on Ti)", "starting_structure": "a calculated one from the Materials Project"}, "ground_state": {"method": "r²SCAN+U", "program": "dft", "energy_above_hull_meV_per_atom": 1}, "notes_on_the_results": {"notes": ["By their coarse meshes of k-points, the list's energies can be several meV off.", "The magnetic order is undecided, since the lowest states are too close to rank with confidence. One of them has opposed spins and no net moment, and the values are for another. Spins are opposed in all of the Cr–Mn pairs at 2.95 Å.", "No state is clearly lower than this one, of those found from eight collinear starts. The list's distances and energies, per Mn or Cr atom, are from rougher runs with fewer k-points, on the structure relaxed from parallel spins. With the two compared states relaxed and with the full k-points, this state lies 8.3 meV per Mn or Cr atom below parallel spins. The list leaves out further states, from +0.2 up."]}}